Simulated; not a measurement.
{"series": "A molecule breaks one of a surface atom's bonds (the etchant: HF; the proton's relay: H₂O; the surface: β-Si₃N₄(0001) with 6.0 OH and 6.0 NH per nm²; the site: 1; the atom's end groups at first: F; the kind of bond: one to the solid; the earlier steps' gas: HF)", "what_changes": "the number of earlier steps on that atom, and where an atom has unlike bonds the one that breaks", "about": "These values are gathered from the members' own records, and the series may have further members that aren't given here. A pair of members is compared in the methods that have both. The methods disagree on it if two put it in opposite orders, each by more than any stated margin, and it's otherwise too close to tell if one is within that margin. Signs are counted likewise. A percentage is null where the mean size is within the margin. Agreement between methods doesn't show that they're right.", "quantities": [{"quantity": "the barrier from the lowest earlier minimum on the surface to the saddle, in eV"}, {"quantity": "the largest rise on the whole way from the reactants to the products, any desorption included, in eV"}, {"quantity": "the saddle's energy from the gas, in eV"}, {"quantity": "the adsorption energy, in eV", "methods_and_checks": [{"for": ["0, (*N)₂(*NH)SiF, bond to *NH (a back bond)"], "about": "Plane-wave PAW DFT on slabs in VASP 6.6.1, with no zero-point terms. A learned potential proposed the structures, r²SCAN+rVV10 converged them, and any other method is a single point on those. Where 17 saddles from the same search were set against experiments, mostly for small molecules on silicon and metals, r²SCAN+rVV10's energy from the gas was off by 0.38 eV on average (70% of their mean size), and too low in 16. Against seven measured activation energies of eliminations from silanes, halodisilanes and germanes in the gas, r²SCAN+rVV10 with zero-point terms was off by 0.18 eV on average (8%), and missed our mark on the changes between like reactions (0.28 eV off, or about 100% of their mean size). On those molecules ωB97M-V (7%) and CCSD(T) (5%) met our marks. The highest step of one atom's removal didn't predict the measured activation energies of eight whole etches of Si and SiO₂, and missed our mark. Three of those, all by halogens or their atoms, had a stage for which no path to a stable product was found, and the other five were off by 0.8 eV on average (about 80%). These checks, and any counts of repeated searches, are from calculations in our DFT code, another code. The quickest 26 of 28 steps that were searched afresh in both codes had the same sort of outcome, though in one a search found only a part of the path. Their r²SCAN+rVV10 barriers and other energies differed by a mean 0.018 eV (under 2%), and by at most 0.05 eV but for two reaction energies (0.13 and 0.28 eV), whose searches probably found different products. The other 2 weren't compared. RPBE has no dispersion term, so can put a state that dispersion binds, as it does a large adsorbed molecule, far too high. The methods' agreement is therefore also counted without it. A value “on a cluster” is a hybrid's on the slab, corrected to the named method on a cluster that is cut from it, and so isn't independent of that hybrid's."}, {"for": ["1, (*N)₂SiF₂, bond to *N (a back bond)", "2, (*N)SiF₃, bond to *N (a back bond)"], "about": "Plane-wave PAW DFT on slabs in VASP 6.6.1, with no zero-point terms. A learned potential proposed the structures, r²SCAN+rVV10 converged them, and any other method is a single point on those. Where 17 saddles from the same search were set against experiments, mostly for small molecules on silicon and metals, r²SCAN+rVV10's energy from the gas was off by 0.38 eV on average (70% of their mean size), and too low in 16. Against seven measured activation energies of eliminations from silanes, halodisilanes and germanes in the gas, r²SCAN+rVV10 with zero-point terms was off by 0.18 eV on average (8%), and missed our mark on the changes between like reactions (0.28 eV off, or about 100% of their mean size). On those molecules ωB97M-V (7%) and CCSD(T) (5%) met our marks. The highest step of one atom's removal didn't predict the measured activation energies of eight whole etches of Si and SiO₂, and missed our mark. Three of those, all by halogens or their atoms, had a stage for which no path to a stable product was found, and the other five were off by 0.8 eV on average (about 80%). These checks, and any counts of repeated searches, are from calculations in our DFT code, another code. The quickest 26 of 28 steps that were searched afresh in both codes had the same sort of outcome, though in one a search found only a part of the path. Their r²SCAN+rVV10 barriers and other energies differed by a mean 0.018 eV (under 2%), and by at most 0.05 eV but for two reaction energies (0.13 and 0.28 eV), whose searches probably found different products. The other 2 weren't compared. RPBE has no dispersion term, so can put a state that dispersion binds, as it does a large adsorbed molecule, far too high. The methods' agreement is therefore also counted without it."}], "agreement": {"margin": 0.03, "all methods but CCSD(T) on a cluster and RPBE and ωB97M-V on a cluster": {"on_each_pair's_order": {"agree": 3, "disagree": 0}}, "all methods": {"on_each_pair's_order": {"agree": 2, "disagree": 0, "too_close_to_tell": 1}}, "HSE06-D3(BJ) against r²SCAN+rVV10": {"on_each_pair's_order": {"agree": 3, "disagree": 0}, "mean_difference": 0.11, "mean_absolute_difference_as_percent_of_the_mean_size": 8.2}, "rev-vdW-DF2 against r²SCAN+rVV10": {"on_each_pair's_order": {"agree": 3, "disagree": 0}, "mean_difference": 0.0933, "mean_absolute_difference_as_percent_of_the_mean_size": 6.9}, "RPBE against r²SCAN+rVV10": {"on_each_pair's_order": {"agree": 2, "disagree": 0, "too_close_to_tell": 1}, "mean_difference": 0.663, "mean_absolute_difference_as_percent_of_the_mean_size": 49.3}}}, {"quantity": "the reaction energy, in eV", "methods_and_checks": [{"for": ["0, (*N)₂(*NH)SiF, bond to *NH (a back bond)"], "about": "Plane-wave PAW DFT on slabs in VASP 6.6.1, with no zero-point terms. A learned potential proposed the structures, r²SCAN+rVV10 converged them, and any other method is a single point on those. Where 17 saddles from the same search were set against experiments, mostly for small molecules on silicon and metals, r²SCAN+rVV10's energy from the gas was off by 0.38 eV on average (70% of their mean size), and too low in 16. Against seven measured activation energies of eliminations from silanes, halodisilanes and germanes in the gas, r²SCAN+rVV10 with zero-point terms was off by 0.18 eV on average (8%), and missed our mark on the changes between like reactions (0.28 eV off, or about 100% of their mean size). On those molecules ωB97M-V (7%) and CCSD(T) (5%) met our marks. The highest step of one atom's removal didn't predict the measured activation energies of eight whole etches of Si and SiO₂, and missed our mark. Three of those, all by halogens or their atoms, had a stage for which no path to a stable product was found, and the other five were off by 0.8 eV on average (about 80%). These checks, and any counts of repeated searches, are from calculations in our DFT code, another code. The quickest 26 of 28 steps that were searched afresh in both codes had the same sort of outcome, though in one a search found only a part of the path. Their r²SCAN+rVV10 barriers and other energies differed by a mean 0.018 eV (under 2%), and by at most 0.05 eV but for two reaction energies (0.13 and 0.28 eV), whose searches probably found different products. The other 2 weren't compared. RPBE has no dispersion term, so can put a state that dispersion binds, as it does a large adsorbed molecule, far too high. The methods' agreement is therefore also counted without it. A value “on a cluster” is a hybrid's on the slab, corrected to the named method on a cluster that is cut from it, and so isn't independent of that hybrid's."}, {"for": ["1, (*N)₂SiF₂, bond to *N (a back bond)", "2, (*N)SiF₃, bond to *N (a back bond)"], "about": "Plane-wave PAW DFT on slabs in VASP 6.6.1, with no zero-point terms. A learned potential proposed the structures, r²SCAN+rVV10 converged them, and any other method is a single point on those. Where 17 saddles from the same search were set against experiments, mostly for small molecules on silicon and metals, r²SCAN+rVV10's energy from the gas was off by 0.38 eV on average (70% of their mean size), and too low in 16. Against seven measured activation energies of eliminations from silanes, halodisilanes and germanes in the gas, r²SCAN+rVV10 with zero-point terms was off by 0.18 eV on average (8%), and missed our mark on the changes between like reactions (0.28 eV off, or about 100% of their mean size). On those molecules ωB97M-V (7%) and CCSD(T) (5%) met our marks. The highest step of one atom's removal didn't predict the measured activation energies of eight whole etches of Si and SiO₂, and missed our mark. Three of those, all by halogens or their atoms, had a stage for which no path to a stable product was found, and the other five were off by 0.8 eV on average (about 80%). These checks, and any counts of repeated searches, are from calculations in our DFT code, another code. The quickest 26 of 28 steps that were searched afresh in both codes had the same sort of outcome, though in one a search found only a part of the path. Their r²SCAN+rVV10 barriers and other energies differed by a mean 0.018 eV (under 2%), and by at most 0.05 eV but for two reaction energies (0.13 and 0.28 eV), whose searches probably found different products. The other 2 weren't compared. RPBE has no dispersion term, so can put a state that dispersion binds, as it does a large adsorbed molecule, far too high. The methods' agreement is therefore also counted without it."}], "agreement": {"margin": 0.03, "all methods but CCSD(T) on a cluster and RPBE and ωB97M-V on a cluster": {"on_each_pair's_order": {"agree": 3, "disagree": 0}}, "all methods": {"on_each_pair's_order": {"agree": 3, "disagree": 0}}, "HSE06-D3(BJ) against r²SCAN+rVV10": {"on_each_pair's_order": {"agree": 3, "disagree": 0}, "mean_difference": 0.153, "mean_absolute_difference_as_percent_of_the_mean_size": 16.7}, "rev-vdW-DF2 against r²SCAN+rVV10": {"on_each_pair's_order": {"agree": 3, "disagree": 0}, "mean_difference": 0.0967, "mean_absolute_difference_as_percent_of_the_mean_size": 10.5}, "RPBE against r²SCAN+rVV10": {"on_each_pair's_order": {"agree": 3, "disagree": 0}, "mean_difference": 0.0633, "mean_absolute_difference_as_percent_of_the_mean_size": 40.4}}}]}